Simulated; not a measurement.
{"formula": "CrRh", "space_group": "C2/m", "property": "relaxed structure and formation energy", "method": {"name": "r²SCAN", "program": "dft", "known_error": "On magnetic metals in our tests, it missed measured formation enthalpies by 0.08 eV per atom and volumes by 2% on average. Its competing phases and elements may have used any of our builds. Put on one zero, their energies agreed within 0.13 meV per atom in nine of ten, but about one magnetic run in fifty ended in another state."}, "notes": ["A learned potential took the relaxation's first steps, and DFT finished it. No distortion of lower symmetry was looked for, except any that an order of spins or orbitals brings, so the crystal may be unstable against one.", "In our tests the cohesive energies of 22 transition metals missed by 0.4 eV per atom on average, and a compound carries its elements' errors in proportion.", "The states at the Fermi level are averaged over about 0.1 eV.", "The formation energy is relative to antiferromagnetic bcc Cr and fcc Rh.", "r²SCAN puts the magnetic metals Cr, Fe and Co too low in energy beside many of their compounds, so one that has been made can seem unstable, most of all where that element is among its competing phases. In our tests, the formation energies of CoSb, Co₂P, Zr₂Co, HfCo₂, FeGe, FeSi and Cr₃Si lay about 0.1 to 0.2 eV per atom above measured ones, but those of Pt's alloys with Cr or Fe (CrPt₃, FePt, FePt₃ and Fe₃Pt) lay about as far below.", "r²SCAN can give a metal moments that are too large, or that the real one lacks, and can choose the wrong order.", "r²SCAN's large moments on Cr made several metals' volumes over 5% too large in our tests."], "caution": "Some of these results are doubtful; see the notes after them.", "structure": {"cell": {"a": 9.741, "b": 2.713, "c": 4.635, "beta": 117.26}, "sites": [["Cr", "4i", 0.1226, 0, 0.2861], ["Rh", "4i", 0.3728, 0, 0.21]], "relaxed_in": "r²SCAN", "before_relaxation": {"source": "a calculated one from the Alexandria database", "space_group": "C2/m", "cell": {"a": 9.086, "b": 2.744, "c": 4.478, "beta": 111.33}, "sites": [["Cr", "4i", 0.1509, 0, 0.3435], ["Rh", "4i", 0.3922, 0, 0.1795]]}}, "values": {"formation_energy_eV_per_atom": -0.122, "energy_above_hull_meV_per_atom": 38, "cohesive_energy_eV_per_atom": 4.59, "band_gap_eV": 0.0, "states_at_fermi_level_per_eV_per_atom": 0.75, "unenhanced_sommerfeld_coefficient_mJ_per_K2_per_mol_of_atoms": 1.76, "density_g_per_cm3": 9.45, "volume_Å3_per_atom": 13.61, "magnetic_order": "antiferromagnetic", "kind_of_order_is_decided_in_this_method": true, "net_moment_μB_per_formula_unit": 0.0, "dimensions_of_bonding": 3, "is_polar": false, "nearest_neighbours_Å": {"Cr–Rh": 2.62}, "neighbours": {"Cr": "7 Rh at 2.62 to 2.69 Å and 5 Cr (1 at 2.63, 2 at 2.71 and 2 at 2.72 Å) [anticuboctahedron]", "Rh": "7 Cr at 2.62 to 2.69 Å and 5 Rh (2 at 2.66, 1 at 2.70 and 2 at 2.71 Å) [anticuboctahedron]"}, "lowest_mixture_of_other_formulas": [{"formula": "Cr3Rh5", "space_group": "Amm2", "share_of_atoms": 0.8, "formation_energy_eV_per_atom": -0.152, "structure_is_by_analogy": true}, {"formula": "Cr", "share_of_atoms": 0.2}], "energy_above_that_mixture_meV_per_atom": 0}, "notes_on_the_results": {"notes": ["The hull is built from a list of measured and predicted phases of these elements, in the same method. Most of those were relaxed by a learned potential and then loosely by DFT, which in a few left the potential's cell as it was. Where a further search of such a phase's structure and magnetic order ended lower and lowers the hull, that result counts.", "The crystal lies 38 meV per atom above another structure of this formula, one built by analogy with a form of MoRh, in space group Pmma. That structure has a formation energy of −0.159 eV per atom and 13.5 Å³ per atom, and is listed with 4 atoms in its primitive cell.", "In its magnetic order, a distortion strains the crystal by up to 0.6% and shifts atoms by up to 0.06 Å, which is averaged out in the structure that is given."]}, "run_times": {"relaxation_and_ground_state": ["The learned potential PET-OMat, first guess at the structure, which DFT may not use (4 atoms): 6 s on 4 vCPUs (AMD EPYC).", "r²SCAN single point, 20 runs: from 9 s (4 atoms, 200 k-points, spin-polarised) to 46 s (4 atoms, 972 k-points, spin-polarised, light settings) on 4 vCPUs (Intel Xeon), summing to 9.2 min.", "r²SCAN single point, 29 runs (8 atoms): from 7 s (480 k-points, spin-polarised, light settings) to 45 s (486 k-points, spin-polarised, light settings) on 16 vCPUs, summing to 9.7 min.", "r²SCAN relaxation, 17 runs: from 11 s (8 atoms, 432 k-points, spin-polarised, 2 steps) to 51 s (8 atoms, 432 k-points, spin-polarised, 11 steps) on 16 vCPUs, summing to 7.8 min.", "r²SCAN single point with band energies, 2 runs (8 atoms, 810 k-points, bands at 485 k-points, spin-polarised): 59 to 64 s each on 16 vCPUs (Intel Xeon).", "Together these used 5.8 vCPU-hours."]}}